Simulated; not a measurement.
{"material": "amorphous Zr₀.₆Ge₀.₄O₂ on Si", "family": "amorphous insulators on silicon, germanium and other cubic channels", "design": {"channel": "Si", "host": "Zr", "guest": "Ge", "share": 0.4, "nitrogen": 0}, "what": "one cell of amorphous Zr₀.₆Ge₀.₄O₂", "formula": "Zr21Ge14O70", "method": "Quenched from the melt with the learned potential PET-MAD, which also gave the vibrations, and relaxed with its cell in r²SCAN (our DFT code). The gap with vibrations is from one snapshot, so its difference from the gap at rest is noisy. A gap is at Γ. It passes over one filled level for every 20 anions, and up to as many empty ones that are spread over fewer than ten atoms. The optical permittivity is from r²SCAN in VASP.", "check_against_measurements": {"summary": "This method failed its check, against internal photoemission from one group on 12 channels and photoemission from seven groups on silicon. Between channels, a change in the insulator's conduction edge over the channel's valence edge was 0.68 eV off (root mean square), where 0.5 was allowed and predicting no change gives 0.70. A change of insulator was 0.69 eV off for electrons, against 0.64, and 0.87 for holes, against 0.92. Without silica, both were about twice as far off as predicting no change. Against internal photoemission, the conduction edges of insulators other than silica lay 0.5 eV too low on silicon, on average, and 0.5 eV too high on germanium. Barriers for holes were 0.7 eV too high on average, and Al₂O₃'s and HfO₂'s on silicon 0.9 to 2.3 eV too high. Nine of the alloy channels weren't compared, SiGe among them. The channel's gap, which the barrier for electrons subtracts, is unchecked, as are the density, the permittivity and the bonds.", "properties": {}}, "caveats": ["By our own rule, a cell is partly crystallised if its cations' strongest Bragg peak is over half a perfect crystal's. Glassy ones have 0.15 to 0.4 of it, and some lie between.", "The hybrid's gaps of these glasses can miss those of real films by about 2 eV either way. Silica's is 9.9 eV against a measured 8.9 (Afanas'ev and Stesmans, 2000)."], "quench_ps": 14.4, "partly_crystallised": false, "density_g_cm3": 4.218, "optical_permittivity_zz": 3.322, "gap_ev": {"r2scan": 4.469, "hse06": 5.596, "dielectric_dependent_pbe0": 6.866, "dielectric_dependent_pbe0_with_vibrations": 6.635}, "cations": {"Ge": {"anions_around": 4.214, "median_bond_angstrom": 1.763}, "Zr": {"anions_around": 5.952, "median_bond_angstrom": 2.103}}, "largest_force_left_ev_angstrom": 0.064, "structure_from_learned_potential": {"lattice_angstrom": [[11.674, 0.0, 0.0], [0.0, 11.674, 0.0], [0.0, 0.0, 11.674]], "sites_fractional": [["Ge", 0.1022, 0.0301, 0.2564], ["O", 0.7962, 0.794, 0.6859], ["O", 0.2945, 0.3597, 0.0195], ["Ge", 0.4947, 0.7633, 0.4493], ["O", 0.9766, 0.1026, 0.2883], ["O", 0.9574, 0.497, 0.7286], ["O", 0.5346, 0.0071, 0.0735], ["O", 0.252, 0.7694, 0.1529], ["O", 0.0649, 0.413, 0.955], ["O", 0.7015, 0.1832, 0.4043], ["O", 0.4996, 0.5128, 0.908], ["O", 0.7297, 0.9702, 0.335], ["O", 0.7343, 0.8134, 0.1406], ["O", 0.803, 0.7286, 0.3715], ["Zr", 0.7328, 0.2875, 0.8194], ["Ge", 0.7229, 0.8249, 0.2931], ["Zr", 0.5781, 0.858, 0.0262], ["O", 0.7506, 0.3899, 0.3153], ["Ge", 0.5927, 0.5354, 0.7945], ["Zr", 0.5901, 0.3164, 0.3452], ["O", 0.0452, 0.3473, 0.5732], ["Ge", 0.1846, 0.4669, 0.026], ["Zr", 0.6555, 0.0416, 0.49], ["O", 0.3452, 0.5167, 0.5286], ["O", 0.0009, 0.9007, 0.5824], ["O", 0.5192, 0.1158, 0.5748], ["O", 0.3081, 0.0624, 0.4763], ["Zr", 0.4693, 0.4044, 0.0359], ["O", 0.1566, 0.5037, 0.4179], ["O", 0.2453, 0.1005, 0.2453], ["O", 0.6039, 0.6851, 0.7855], ["O", 0.2443, 0.5821, 0.9552], ["Zr", 0.3055, 0.9393, 0.8596], ["Ge", 0.1086, 0.824, 0.6548], ["O", 0.3551, 0.8043, 0.5082], ["Zr", 0.2846, 0.1825, 0.0762], ["O", 0.8197, 0.2948, 0.6721], ["O", 0.4555, 0.2266, 0.055], ["O", 0.7844, 0.0089, 0.5829], ["Zr", 0.6205, 0.1557, 0.047], ["Ge", 0.0515, 0.7728, 0.9182], ["O", 0.1294, 0.9066, 0.3416], ["Ge", 0.9135, 0.4019, 0.6211], ["Zr", 0.8556, 0.0043, 0.95], ["Zr", 0.7435, 0.4065, 0.1406], ["Zr", 0.5278, 0.601, 0.233], ["O", 0.2289, 0.9087, 0.6937], ["Zr", 0.3889, 0.9658, 0.5868], ["O", 0.9786, 0.1119, 0.9738], ["O", 0.0128, 0.6375, 0.9709], ["Zr", 0.4744, 0.2688, 0.6504], ["Zr", 0.9867, 0.2664, 0.0319], ["Ge", 0.7336, 0.7549, 0.8143], ["Zr", 0.2064, 0.375, 0.5346], ["O", 0.8991, 0.9937, 0.7874], ["O", 0.5308, 0.4685, 0.6723], ["O", 0.5818, 0.772, 0.32], ["O", 0.9925, 0.7379, 0.1811], ["O", 0.6998, 0.8752, 0.9013], ["O", 0.9333, 0.8447, 0.9833], ["O", 0.4188, 0.9998, 0.749], ["O", 0.1494, 0.4899, 0.1709], ["O", 0.4506, 0.2049, 0.3169], ["O", 0.5416, 0.904, 0.5023], ["O", 0.7265, 0.4706, 0.814], ["O", 0.5563, 0.4207, 0.1937], ["O", 0.5096, 0.7256, 0.1073], ["O", 0.4084, 0.6625, 0.3547], ["Zr", 0.9097, 0.5078, 0.8876], ["O", 0.8601, 0.5101, 0.0645], ["O", 0.8725, 0.3359, 0.9128], ["O", 0.726, 0.1322, 0.9072], ["O", 0.2336, 0.2774, 0.4043], ["O", 0.2695, 0.0748, 0.9517], ["O", 0.837, 0.488, 0.525], ["O", 0.1949, 0.814, 0.9292], ["O", 0.7718, 0.053, 0.1098], ["O", 0.6607, 0.2249, 0.1979], ["O", 0.0269, 0.7751, 0.7711], ["O", 0.8702, 0.2763, 0.1568], ["O", 0.3098, 0.2984, 0.6504], ["O", 0.0972, 0.9454, 0.1326], ["O", 0.5621, 0.2704, 0.7916], ["Ge", 0.5016, 0.5157, 0.5271], ["Zr", 0.7906, 0.552, 0.3776], ["O", 0.5106, 0.3519, 0.5006], ["O", 0.1551, 0.7052, 0.5811], ["O", 0.3993, 0.5469, 0.1233], ["O", 0.5879, 0.5135, 0.3945], ["Ge", 0.3184, 0.162, 0.3674], ["O", 0.4221, 0.833, 0.9372], ["Zr", 0.8638, 0.6872, 0.0886], ["Ge", 0.1214, 0.8116, 0.2185], ["Zr", 0.3397, 0.6999, 0.0337], ["Ge", 0.8754, 0.9216, 0.6622], ["O", 0.1335, 0.2412, 0.111], ["O", 0.7097, 0.5861, 0.1991], ["O", 0.5435, 0.6629, 0.5505], ["O", 0.8029, 0.6639, 0.912], ["Ge", 0.0857, 0.5489, 0.291], ["O", 0.6467, 0.3395, 0.0032], ["O", 0.9404, 0.5311, 0.2971], ["Zr", 0.2566, 0.6567, 0.4566], ["Zr", 0.8076, 0.133, 0.2557], ["O", 0.1445, 0.6871, 0.322]]}, "structure_after_r2scan": {"lattice_angstrom": [[11.397, 0.077, 0.194], [0.077, 11.642, 0.032], [0.194, 0.032, 12.028]], "sites_fractional": [["Ge", 0.1088, 0.0312, 0.2575], ["O", 0.793, 0.7941, 0.6925], ["O", 0.2959, 0.3555, 0.0198], ["Ge", 0.4936, 0.7652, 0.4454], ["O", 0.9817, 0.1071, 0.292], ["O", 0.9483, 0.5002, 0.7269], ["O", 0.5317, 0.01, 0.0849], ["O", 0.2553, 0.7688, 0.1462], ["O", 0.0682, 0.4113, 0.9509], ["O", 0.7095, 0.1849, 0.4032], ["O", 0.4914, 0.5149, 0.9127], ["O", 0.7326, 0.9722, 0.3323], ["O", 0.7372, 0.8159, 0.1424], ["O", 0.8008, 0.7295, 0.3701], ["Zr", 0.7279, 0.2878, 0.8239], ["Ge", 0.7246, 0.8271, 0.291], ["Zr", 0.58, 0.8611, 0.0361], ["O", 0.7562, 0.3901, 0.3135], ["Ge", 0.5837, 0.5364, 0.7966], ["Zr", 0.5932, 0.3188, 0.3496], ["O", 0.0409, 0.3531, 0.5714], ["Ge", 0.1844, 0.4652, 0.0242], ["Zr", 0.6531, 0.045, 0.4867], ["O", 0.3424, 0.5192, 0.5259], ["O", 0.0006, 0.9032, 0.5895], ["O", 0.515, 0.1174, 0.5761], ["O", 0.302, 0.0573, 0.4762], ["Zr", 0.4698, 0.4061, 0.0426], ["O", 0.1611, 0.5019, 0.4089], ["O", 0.2537, 0.1027, 0.2479], ["O", 0.598, 0.6863, 0.7869], ["O", 0.2469, 0.5808, 0.9571], ["Zr", 0.3133, 0.9358, 0.8575], ["Ge", 0.1082, 0.8219, 0.6566], ["O", 0.3503, 0.8047, 0.5055], ["Zr", 0.2876, 0.1746, 0.0749], ["O", 0.8124, 0.2983, 0.6756], ["O", 0.4566, 0.2297, 0.076], ["O", 0.7767, 0.0067, 0.5829], ["Zr", 0.6236, 0.1562, 0.0589], ["Ge", 0.0546, 0.7696, 0.9142], ["O", 0.13, 0.9034, 0.3359], ["Ge", 0.9051, 0.407, 0.622], ["Zr", 0.8558, 0.0047, 0.9474], ["Zr", 0.7454, 0.4071, 0.1449], ["Zr", 0.5263, 0.602, 0.2339], ["O", 0.2297, 0.9052, 0.6942], ["Zr", 0.3839, 0.9626, 0.5862], ["O", 0.9837, 0.1094, 0.9581], ["O", 0.013, 0.6352, 0.9672], ["Zr", 0.4741, 0.2713, 0.6522], ["Zr", 0.9885, 0.2624, 0.0201], ["Ge", 0.7282, 0.7553, 0.819], ["Zr", 0.2066, 0.3767, 0.5308], ["O", 0.8892, 0.9948, 0.7861], ["O", 0.5238, 0.4755, 0.6754], ["O", 0.5781, 0.7779, 0.3147], ["O", 0.9924, 0.7394, 0.1754], ["O", 0.6966, 0.876, 0.9058], ["O", 0.9356, 0.845, 0.9812], ["O", 0.4273, 0.9855, 0.7427], ["O", 0.1463, 0.4845, 0.1658], ["O", 0.4644, 0.1945, 0.3345], ["O", 0.54, 0.9055, 0.497], ["O", 0.7198, 0.4705, 0.8183], ["O", 0.5557, 0.4219, 0.1994], ["O", 0.5142, 0.7206, 0.1052], ["O", 0.4066, 0.6648, 0.3542], ["Zr", 0.9079, 0.5078, 0.8852], ["O", 0.8585, 0.5091, 0.0597], ["O", 0.8735, 0.3356, 0.9064], ["O", 0.7215, 0.1331, 0.9142], ["O", 0.2385, 0.277, 0.4051], ["O", 0.285, 0.0746, 0.9464], ["O", 0.8287, 0.4895, 0.5249], ["O", 0.1997, 0.811, 0.9257], ["O", 0.7775, 0.0545, 0.1104], ["O", 0.6634, 0.2278, 0.2037], ["O", 0.0292, 0.7687, 0.7725], ["O", 0.8734, 0.2742, 0.1477], ["O", 0.3061, 0.2987, 0.646], ["O", 0.1032, 0.951, 0.1348], ["O", 0.5554, 0.2739, 0.7928], ["Ge", 0.5021, 0.518, 0.5299], ["Zr", 0.7884, 0.5529, 0.3791], ["O", 0.5193, 0.3555, 0.5077], ["O", 0.1482, 0.7045, 0.5769], ["O", 0.3977, 0.5467, 0.127], ["O", 0.5864, 0.5143, 0.3933], ["Ge", 0.3229, 0.1574, 0.3713], ["O", 0.4291, 0.8359, 0.9427], ["Zr", 0.8651, 0.6862, 0.0853], ["Ge", 0.1218, 0.8117, 0.2141], ["Zr", 0.3454, 0.6963, 0.0298], ["Ge", 0.8681, 0.9238, 0.6644], ["O", 0.1298, 0.229, 0.1055], ["O", 0.7118, 0.588, 0.2028], ["O", 0.545, 0.6655, 0.544], ["O", 0.7984, 0.6646, 0.914], ["Ge", 0.0892, 0.5458, 0.2867], ["O", 0.6472, 0.3399, 0.0094], ["O", 0.9408, 0.53, 0.2963], ["Zr", 0.2507, 0.6585, 0.4508], ["Zr", 0.8122, 0.1336, 0.2548], ["O", 0.144, 0.6854, 0.3147]]}, "run_times": ["r²SCAN and HSE06 on the channel's crystal in our DFT code (8 atoms): 26 s on 16 vCPUs (Intel Xeon).", "melt, quench and vibrations of the glass with PET-MAD, 6 runs (105 atoms): 1,960 to 2,184 s each on 4 vCPUs (AMD EPYC).", "r²SCAN relaxation of the glass in our DFT code, 6 runs (105 atoms): 187 to 581 s each on 16 vCPUs (AMD EPYC, Intel Xeon).", "levels of the glass in our DFT code, once with HSE06 and twice with dielectric-dependent PBE0, 6 runs (105 atoms): 316 to 490 s each on 16 vCPUs (AMD EPYC).", "melt and quench of the insulator on the channel with PET-MAD, 10 runs (224 atoms): 482 to 1,218 s each on 16 vCPUs (AMD EPYC, Intel Xeon).", "r²SCAN relaxation of the stack in our DFT code, 10 runs (224 atoms): 126 to 474 s each on 16 vCPUs (AMD EPYC, Intel Xeon)."]}